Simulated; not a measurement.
{"formula": "MoPt2GeSi2", "space_group": "Pmc2_1", "property": "Bader charges", "method": {"name": "r²SCAN, with Bader's analysis of the density", "program": "our DFT code", "known_error": "In our tests on over 100 crystals, our DFT code's and VASP's mean charges of an element differed by 0.01 e in the median, and by about 0.3 e at most, in perchlorates, where our DFT code's match a calculation with all the electrons."}, "notes": ["Sites are numbered by element in the order of the structure's list, and are given only where an element's atoms differ by 0.05 e or more.", "A Bader charge is not an oxidation state: in a salt it's usually smaller, and in an alloy it also counts how the atoms share the space.", "Our own script averages the atoms' charges, and gives any maximum of the density on a bond between two like atoms of a non-metal or metalloid to those atoms.", "Electrons between the atoms, as in an electride, count as an atom's unless the density has a maximum there.", "The values leave out spin–orbit coupling."], "values": {"mean_charges_e": {"Mo": 0.42, "Pt": -1.1, "Ge": 0.29, "Si": 0.74}, "charges_of_unlike_sites_e": {"Pt1": -1.28, "Pt2": -0.92, "Si1": 1.02, "Si2": 0.47}, "mean_basin_volumes_Å3": {"Mo": 14.8, "Pt": 19.6, "Ge": 13.7, "Si": 11.6}}, "structure": {"cell": {"a": 3.511, "b": 9.318, "c": 5.556}, "sites": [["Mo", "2a", 0, 0.1015, 0], ["Pt", "2a", 0, 0.2124, 0.4893], ["Pt", "2b", 0.5, 0.4696, 0.5008], ["Ge", "2b", 0.5, 0.2754, 0.8176], ["Si", "2a", 0, 0.377, 0.1635], ["Si", "2b", 0.5, 0.0648, 0.3256]], "relaxed_in": "r²SCAN", "starting_structure": "a calculated one from the Open Quantum Materials Database"}, "ground_state": {"method": "r²SCAN", "program": "our DFT code", "energy_above_hull_meV_per_atom": 5, "magnetic_order": "none"}, "run_times": {"this_property": ["Our DFT code, r²SCAN single point with Bader charges (12 atoms, 504 k-points): 22 s on 16 vCPUs (AMD EPYC)."]}}